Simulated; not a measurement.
{"formula": "Ag3WO3F3", "space_group": "R3", "property": "second-order optical susceptibility", "method": {"name": "r²SCAN perturbation theory to third order, for the electrons at low frequency with the ions held", "program": "The DFT code, with our own scripts for the figures over directions", "known_error": "In our tests on 17 crystals with gaps over 1.5 eV in r²SCAN, a main entry was typically 15% from the one measured with infrared light and at worst 3 times it, in NaNO₂, and small entries were far rougher."}, "notes": ["The response has local fields but no excitons, and keeps r²SCAN's own gap, which is about 2.0 eV on its k-mesh, though a mesh can miss the band edges.", "d is half of χ⁽²⁾, in Voigt's notation with x along a and z along c. Symmetry, and Kleinman's at low frequency, gives the entries that aren't listed, and all change sign in the inverted crystal.", "A powder's d is Kurtz and Perry's root mean square over orientations, which ignores phase matching. The largest d is a size, without its sign.", "Miller's ratio is the powder's d over the cube of the mean linear susceptibility.", "The values leave out spin–orbit coupling.", "The remaining notes are on the crystal's structure and ground state.", "r²SCAN puts Cu's and Ag's filled d levels too high, so such a compound's gap is typically 0.8 to 1.5 eV too narrow, and can close."], "caution": "The crystal's structure or ground state is in some doubt; see the notes after the results.", "values": {"powder_d_pm_per_V": 5.06, "largest_d_with_pump_and_harmonic_polarised_alike_pm_per_V": 7.41, "light_polarised_for_that_d": "at θ = 67° from z and φ = 17° from x", "d_pm_per_V": {"d33": -4.41, "d31": 4.28, "d22": -3.36, "d11": 2.82}, "refractive_indices_for_light_polarised": {"across c": 2.064, "along c": 1.87}, "miller_ratio_pm_per_V": 0.186}, "structure": {"cell": {"a": 5.949, "c": 13.728}, "sites": [["Ag", "3a", 0, 0, 0], ["Ag", "3a", 0, 0, 0.2253], ["Ag", "3a", 0, 0, 0.4865], ["W", "3a", 0, 0, 0.7554], ["O", "9b", 0.0261, 0.2817, 0.8123], ["F", "9b", 0.0957, 0.6925, 0.3183]], "relaxed_in": "r²SCAN", "starting_structure": "a calculated one, made by putting other elements into a structure from the Materials Project or the Crystallography Open Database and relaxing it with the learned potential PET-OMat"}, "ground_state": {"method": "r²SCAN", "program": "dft", "energy_above_hull_meV_per_atom": 0, "magnetic_order": "none"}, "notes_on_the_results": {"notes": ["The remaining notes are on the crystal's structure and ground state.", "The crystal's relaxation moved far from the starting structure."]}, "run_times": {"this_property": ["r²SCAN DFPT Raman tensors and χ⁽²⁾ with their ground state (10 atoms, 4×4×4 k-mesh, further k-points of its own for the field's response): 1.9 min on 16 vCPUs (Intel Xeon)."]}}